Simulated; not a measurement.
{"formula": "Ag3NiF6", "space_group": "P2_1/c", "property": "magnetic ordering temperature, exchange couplings and magnons", "method": {"name": "r²SCAN+U (U = 2.4 eV on Ni) fit to collinear orders' energies, with a classical Monte Carlo", "program": "The DFT code and UppASD 6.0.2", "known_error": "On oxides and fluorides with a U it was mostly too low, and came within a quarter of the measured ordering temperature for 7 of 9 in our first test but only 1 of 11 in a second, where it gave 0.1 to 2 times the measured one, and it was far too high for a ferromagnetic iodide."}, "notes": ["The couplings are from the energies of collinear orders, with the relaxed crystal held. 24 runs were made, in cells of up to 40 atoms. The k-meshes have 36 to 72 points.", "The Curie–Weiss temperature is much rougher than an ordering temperature, and can have the wrong sign where couplings compete.", "A coupling's neighbours are the number of such pairs that an atom of its first site has, on average.", "With a U the couplings and magnons may still be too strong. Classical spins order too low, which can hide that in the temperature.", "An element's sites are numbered as they come in the structure.", "The remaining notes are on the crystal's structure and ground state.", "r²SCAN+U can choose the wrong magnetic order, or give one to a crystal that really has none."], "caution": "Some of these results are doubtful; see the notes after them.", "structure": {"cell": {"a": 5.459, "b": 5.648, "c": 10.023, "beta": 120.05}, "sites": [["Ag", "2a", 0, 0, 0], ["Ag", "4e", 0.2683, 0.0537, 0.7561], ["Ni", "2d", 0.5, 0, 0.5], ["F", "4e", 0.1876, 0.0335, 0.287], ["F", "4e", 0.2623, 0.6966, 0.0581], ["F", "4e", 0.3697, 0.2089, 0.0604]], "relaxed_in": "r²SCAN+U (U = 2.4 eV on Ni)", "starting_structure": "a calculated one from the Alexandria database"}, "values": {"curie_temperature_K": 138, "mean_field_temperature_K": 269, "curie_weiss_temperature_K": -223, "model_keeps_the_order": true, "magnon_bandwidth_meV": 140, "spin_wave_stiffness_meV_Å2": 321, "exchange_stiffness_pJ_per_m": 0.96, "mean_spins_with_what_they_induce_μB": {"Ag1": 1.0, "Ni": 2.0}, "chief_couplings": [{"pair": "Ag1–Ni", "distance_Å": 3.93, "neighbours": 4, "spins": "opposed", "J_meV": -17.8}, {"pair": "Ag1–Ni", "distance_Å": 4.34, "neighbours": 2, "spins": "opposed", "J_meV": -0.07}, {"pair": "Ag1–Ni", "distance_Å": 7.12, "neighbours": 2, "spins": "opposed", "J_meV": 0.07}, {"pair": "Ni–Ni", "distance_Å": 5.46, "neighbours": 2, "spins": "parallel", "J_meV": -0.32}, {"pair": "Ni–Ni", "distance_Å": 5.65, "neighbours": 2, "spins": "parallel", "J_meV": 0.39}, {"pair": "Ag1–Ag1", "distance_Å": 5.65, "neighbours": 2, "spins": "parallel", "J_meV": -1.7}, {"pair": "Ag1–Ag1", "distance_Å": 5.75, "neighbours": 4, "spins": "parallel", "J_meV": 0.17}, {"pair": "Ag1–Ag1", "distance_Å": 5.96, "neighbours": 4, "spins": "parallel", "J_meV": 0.27}, {"pair": "Ag1–Ag1", "distance_Å": 7.86, "neighbours": 2, "spins": "parallel", "J_meV": -0.9}]}, "ground_state": {"method": "r²SCAN+U", "program": "dft", "energy_above_hull_meV_per_atom": 12, "magnetic_order": "ferrimagnetic"}, "notes_on_the_results": {"notes": ["They are fitted to E = −Σ J e·e over pairs of unit vectors, so a positive J favours parallel spins. There are 15 couplings, out to 7.9 Å, which take in those of longer bonds. Of the couplings, 5 are too small to tell from none, and taken as none. The fit has no separate term for 2 bonds within that reach. The fit misses the energies by 0.05 meV per spin, where those energies span 72 meV per spin. Divalent silver is like divalent copper, for which KCuF₃ came out over four times too warm, and it has hardly been tested here.", "All of one atom's couplings add up to: Ag1 +67.9, Ni +71.4 meV. In such a sum each counts as positive where it favours this order. In the model, parallel spins lie 71 meV per spin above this order, with the structure held.", "In the model this order is stable against every small turn, so no spiral, canting or other order lies lower.", "In one direction its order has next to no stiffness, since its layers or chains are hardly coupled or since couplings cancel, and a lone layer or chain of such spins never quite orders. So the Monte Carlo's figure is only an estimate: the temperature at which the order spreads across the finite sample that was simulated, or across one of its layers. Whether and where the real crystal orders would depend on its anisotropy and on quantum fluctuations, which are left out. In a ferrimagnet the Curie–Weiss temperature describes only the susceptibility far above the transition, and says little about the transition itself.", "The magnons are from linear spin-wave theory without anisotropy. Their stiffness is the geometric mean of three principal values that run from 33 to 1000 meV Å².", "With the same couplings, quantum spins that all had one S would have mean-field and Curie–Weiss temperatures (S + 1)/S times as large as these classical ones. But the model's moments differ in size, and if the real spins do too, no such factor holds.", "The remaining notes are on the crystal's structure and ground state.", "The crystal has moments on Ag, which has no U, and in our tests on such compounds so narrow a gap in r²SCAN+U was typically a seventh of HSE06's."]}, "run_times": {"this_property": ["r²SCAN+U single point, 24 runs (spin-polarised): from 17 s (20 atoms, 72 k-points) to 1.8 min (40 atoms, 36 k-points) on 16 vCPUs (AMD EPYC), summing to 21 min.", "UppASD, classical Heisenberg Monte Carlo temperature scan with the model's ground state and spin waves (4 spins and 32 couplings per cell, supercells of some thousands of spins): 57 s on 16 vCPUs (AMD EPYC).", "Together these used 5.9 vCPU-hours."]}}